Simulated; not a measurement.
{"formula": "ScMgAl4", "space_group": "F-43m", "property": "electric field gradients and quadrupole couplings", "method": {"name": "r²SCAN", "program": "dft", "known_error": "In our tests on 74 crystals, 83 quadrupole couplings of various elements lay typically 10% from the measured ones, and within 25% four times in five, though small ones can be far off."}, "notes": ["The gradients are for atoms at rest. Vzz is the tensor's principal value of largest size. A coupling is the size of eQVzz/h, for the isotope's tabulated quadrupole moment Q (Stone, IAEA, INDC(NDS)-0833, 2021)."], "caution": "Some of these results are doubtful; see the notes after them.", "values": {"sites": {"Sc": {"Vzz_1e21_V_per_m2": 0.0}, "Mg": {"Vzz_1e21_V_per_m2": 0.0}, "Al": {"Vzz_1e21_V_per_m2": -0.09, "asymmetry": 0.0, "Vzz_axis": "along ⟨111⟩", "isotope": "27Al", "quadrupole_coupling_size_MHz": 0.334, "highest_NQR_line_MHz": 0.1}}}, "structure": {"cell": {"a": 7.584}, "sites": [["Sc", "4a", 0, 0, 0], ["Mg", "4c", 0.25, 0.25, 0.25], ["Al", "16e", 0.6252, 0.6252, 0.6252]], "relaxed_in": "r²SCAN", "starting_structure": "a calculated one from the Alexandria database"}, "ground_state": {"method": "r²SCAN", "program": "dft", "energy_above_hull_meV_per_atom": 82, "magnetic_order": "none"}, "notes_on_the_results": {"notes": ["At Al, a coarser mesh of k-points changes the gradient by 7%.", "Among the atoms of Al, Vzz lies along 4 different directions.", "By Löwdin's projections, Al's p orbital along the axis of Vzz holds 0.70 electrons, and the two across it 0.91 each on average. These counts move charge from anions to cations, so they compare only between sites with like neighbours, and to about 0.03 electron. In our tests such counts followed large changes of a gradient, but not always those of about 10%."]}, "run_times": {"this_property": ["r²SCAN single point with electric field gradients, 2 runs (6 atoms): 9 s (12×12×12 k-mesh) and 13 s (15×15×15 k-mesh) on 4 vCPUs (Intel Xeon).", "r²SCAN single point (6 atoms, 9×9×9 k-mesh): 5 s on 4 vCPUs (AMD EPYC).", "Together these used 1.8 vCPU-minutes."]}}